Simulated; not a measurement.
{"material": "amorphous As₂₇Ge₁₉Te₄₀Se₁₄", "nominal_atomic_percent": {"As": 27.0, "Ge": 19.0, "Se": 14.0, "Te": 40.0}, "how_its_cells_were_made": "A learned potential (a NEP) cooled 6 melts of about 100 atoms (starting temperature 1200 K) at 0.7 K/ps, under 0.3 GPa, and another, PET-MAD, annealed them. VASP, in r²SCAN+rVV10 without spin, then relaxed each glass's atoms and volume at 0 K. The melts were cooled under a load, which was chosen to bring six trial glasses near their measured densities. So fast a quench leaves more disorder than a real glass has, and the composition may really crystallise or unmix.", "cell": "Number 3 of 6. One cell's values scatter about the glass's.", "atoms_in_the_cell": {"As": 26, "Ge": 19, "Se": 14, "Te": 39}, "structure": {"method": "A learned potential's quench, last relaxed in r²SCAN+rVV10 by our DFT code.", "cubic_cell_side_angstrom": 14.706, "positions_angstrom": {"As": [[2.9, 11.75, 0.1], [3.25, 9.4, 13.94], [8.7, 5.21, 10.45], [1.13, 14.45, 1.83], [10.01, 10.01, 5.37], [12.21, 9.31, 2.24], [14.67, 8.46, 12.73], [9.61, 5.79, 8.21], [12.0, 3.74, 12.17], [6.8, 6.44, 5.72], [3.01, 3.61, 5.36], [4.84, 8.86, 1.01], [0.69, 1.76, 0.49], [6.27, 5.36, 9.74], [1.56, 8.58, 9.29], [2.99, 14.54, 12.7], [0.2, 6.44, 6.5], [0.53, 10.88, 12.6], [1.22, 8.3, 0.22], [2.54, 1.35, 10.68], [3.21, 8.96, 2.92], [3.12, 8.67, 6.22], [10.3, 8.27, 3.61], [11.76, 3.24, 9.77], [3.98, 11.79, 7.93], [10.51, 5.47, 0.16]], "Ge": [[0.17, 1.59, 11.43], [1.32, 10.94, 10.24], [7.74, 13.4, 8.14], [8.8, 13.48, 5.91], [11.67, 9.35, 11.3], [11.82, 6.68, 9.18], [9.35, 2.01, 14.62], [9.43, 7.72, 0.33], [9.35, 14.63, 2.42], [4.3, 6.55, 5.99], [0.67, 4.26, 5.35], [0.58, 0.5, 5.15], [8.66, 3.17, 5.17], [10.37, 4.54, 2.43], [6.23, 12.48, 13.74], [12.05, 4.79, 4.23], [7.95, 9.99, 12.56], [8.5, 0.58, 11.3], [11.91, 11.52, 4.73]], "Se": [[7.59, 0.78, 0.89], [11.79, 11.66, 2.33], [11.45, 9.01, 14.7], [5.71, 10.7, 12.21], [8.17, 4.39, 3.18], [14.43, 3.83, 12.08], [3.89, 5.33, 3.93], [8.33, 8.52, 2.27], [5.07, 12.24, 1.09], [7.87, 7.69, 13.28], [1.76, 7.51, 11.42], [3.28, 12.3, 10.21], [8.6, 4.23, 14.07], [5.77, 3.36, 11.07]], "Te": [[4.2, 8.41, 8.83], [8.3, 11.6, 4.17], [8.72, 11.89, 14.18], [6.48, 11.13, 8.38], [1.78, 11.16, 2.38], [2.65, 0.98, 3.6], [6.06, 0.63, 8.51], [11.19, 2.1, 1.78], [2.12, 5.85, 14.62], [6.76, 4.01, 6.75], [14.08, 5.33, 8.74], [9.85, 13.79, 9.57], [4.89, 9.86, 4.74], [12.55, 9.14, 8.77], [9.27, 9.98, 10.34], [14.38, 0.07, 13.5], [7.73, 0.73, 4.49], [3.27, 3.73, 11.5], [14.05, 12.53, 9.34], [14.36, 10.76, 5.38], [4.81, 6.33, 0.48], [11.42, 13.71, 6.04], [9.15, 2.68, 9.61], [3.22, 4.89, 7.72], [11.17, 2.94, 5.87], [5.63, 14.7, 12.49], [14.24, 4.16, 3.02], [11.76, 6.4, 11.81], [10.62, 0.65, 12.87], [12.85, 11.82, 11.87], [4.24, 14.18, 6.82], [12.52, 7.03, 5.48], [12.95, 0.87, 9.75], [5.25, 7.11, 11.4], [14.61, 2.31, 6.94], [7.94, 7.78, 7.75], [0.92, 12.9, 6.64], [13.64, 14.45, 3.36], [3.29, 1.49, 14.67]]}}, "density": {"method": "The volume that VASP's r²SCAN+rVV10 gave after the learned potential's quench.", "known_error": "It was about 4% under the measured density in 32 chalcogenide glasses and films.", "g_per_cm3": 4.91}, "thermal_conductivity": {"method": "Calculated by the harmonic theory of Allen and Feldman, in r²SCAN+rVV10 without spin, by our plane-wave PAW DFT code. That relaxed the cell's atoms again at its volume, to 0.003 eV/Å, and found its force constants by perturbation theory, at 300 eV and Γ. They were interpolated to 4×4×4 wavevectors, with the long-ranged forces of the Born charges. A mode's diffusivity sums its couplings to the others by the heat flux, and we gave that sum's delta function a Gaussian's standard deviation of 0.35 meV, which is four spacings of the lower half of the modes. The modes have Bose–Einstein statistics, and the structure is frozen at every temperature. Anharmonicity, the long free paths of sound waves, any electrons' heat and a film's interfaces are left out.", "known_error": "It usually reads low, and it failed its check on changes. For about 35 chalcogenide glasses and films at room temperature, it gave a median of about 0.75 of the measured value, and 0.6 to 1.15 for eight in ten. Most bulk selenides read about 0.7, as did Ge₂Sb₂Te₅, the best-measured film, while one laboratory's films and two Te-rich glasses mostly read high. It followed the changes among bulk Ge–Ga–Se glasses, but among like tellurides it did worse than assuming none. Other temperatures are unchecked, and many such glasses soften or crystallise below 600 K.", "at_300_k_w_per_m_k": 0.122, "along_x_y_and_z_at_300_k_w_per_m_k": [0.124, 0.122, 0.119], "by_temperature_w_per_m_k": {"100 K": 0.113, "150 K": 0.118, "200 K": 0.12, "250 K": 0.121, "300 K": 0.122, "400 K": 0.122, "500 K": 0.123, "600 K": 0.123}}, "dielectric_response": {"method": "Perturbation theory in r²SCAN+rVV10 by our DFT code, on one shifted k-point, with the ions' part from the harmonic modes at Γ. One soft mode can dominate that part in a cell.", "known_error": "These weren't checked against measurements, and defect levels in a quenched cell's gap can inflate them. In 99 chalcogenide cells the electronic constant was a median 6% above that of a method in VASP, and the static one 9%. In this cell, the program warned that the k-points may be too few for this response.", "electronic_dielectric_constant": 13.8, "static_dielectric_constant": 20.4, "mean_born_charges_e": {"As": 0.46, "Ge": 1.99, "Se": -1.27, "Te": -0.82}}, "run_times": ["r²SCAN+rVV10 relaxation, perturbation theory with a field and Allen–Feldman sums in our DFT code (98 atoms): 1,080 s on 16 vCPUs (AMD EPYC)."]}